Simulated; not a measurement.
{"formula": "Rb2HfMoN4", "space_group": "I-4", "property": "band gap", "method": {"name": "HSE06, without phonons or spin–orbit coupling, but for the values that name the coupling", "program": "dft", "known_error": "In our tests on 150 semiconductors to which it gave 1 to 4 eV, HSE06 missed the measured gap by 0.3 eV on average, and was up to about 1 eV too narrow in ionic ones."}, "notes": ["HSE06's band edges were sought on its k-mesh, at points where the ground state's bands lie at or near their edges, and where its own levels pointed to a narrower gap. So a place that symmetry doesn't fix is usually taken from those bands, and is only rough.", "The change that spin–orbit coupling makes to the gap is from HSE06 made self-consistent with it.", "Coordinates of k are in the reciprocal axes of the conventional cell.", "The remaining notes are on the crystal's structure and ground state.", "One of its competing phases is an azide, and r²SCAN makes azides too stable beside N₂. So an azide can seem stable though the real one would release energy by giving off N₂."], "values": {"band_gap_eV": 2.92, "gap_type": "indirect", "valence_top_at": "Γ", "conduction_bottom_at": "near k = (0, 0, 0.38)", "least_direct_gap_eV": 3.04, "least_direct_gap_at": "near k = (0, 0, 0.19)", "band_gap_with_spin_orbit_eV": 2.9, "least_direct_gap_with_spin_orbit_eV": 3.02}, "structure": {"cell": {"a": 6.016, "c": 8.68}, "sites": [["Rb", "2a", 0, 0, 0], ["Rb", "2c", 0, 0.5, 0.25], ["Hf", "2b", 0, 0, 0.5], ["Mo", "2d", 0, 0.5, 0.75], ["N", "8g", 0.0944, 0.2637, 0.6296]], "relaxed_in": "r²SCAN", "starting_structure": "a calculated one from the Open Quantum Materials Database"}, "ground_state": {"method": "r²SCAN", "program": "dft", "energy_above_hull_meV_per_atom": 8, "band_gap_eV": 2.28, "band_gap_with_spin_orbit_eV": 2.26, "magnetic_order": "none"}, "notes_on_the_results": {"notes": ["At their nearest, the two edges' k-points lie 0.28 Å⁻¹ apart."]}, "run_times": {"this_property": ["HSE06 single point with band energies, 2 runs (8 atoms, bands at 2 k-points): 6 s (3×3×3 k-mesh) and 13 s (4×4×4 k-mesh) on 16 vCPUs (Intel Xeon).", "HSE06+SOC single point with band energies (8 atoms, 3×3×3 k-mesh, bands at 2 k-points): 48 s on 16 vCPUs (Intel Xeon).", "Together these used 18 vCPU-minutes."]}}